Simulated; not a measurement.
{"series": "Pb on C in 3C-SiC", "what_changes": "the dopant's concentration, and with it the shape of its ordered array", "about": "These values are gathered from the members' own records, and the series may have further members that aren't given here. A pair of members is compared in the methods that have both. The methods disagree on it if two put it in opposite orders, each by more than any stated margin, and it's otherwise too close to tell if one is within that margin. Signs are counted likewise. A percentage is null where the mean size is within the margin. Agreement between methods doesn't show that they're right.", "quantities": [{"quantity": "free electrons for each dopant, with holes negative", "methods_and_checks": ["Plane-wave PAW calculations in VASP 6.6.1 (our patched build) of ordered supercells with the undoped lattice, on r²SCAN's structures (with rVV10 in a layered host), with no spin–orbit coupling. Our own script unfolds their bands onto the host's."], "members": [{"member": "1.56% of the C sites (7.6×10²⁰ cm⁻³)", "note": "In HSE06, r²SCAN, TASK and LAK other states lie between the host's edges, so the cell's own gap is narrower.", "HSE06": 0.0, "r²SCAN": 0.0, "TASK": 0.0, "LAK": 0.0}, {"member": "3.12% of the C sites (1.5×10²¹ cm⁻³)", "note": "In HSE06, r²SCAN, TASK and LAK a band edge isn't well defined.", "HSE06": 0.0, "r²SCAN": 0.0, "TASK": 0.0, "LAK": 0.0}, {"member": "6.25% of the C sites (3.0×10²¹ cm⁻³)", "note": "In HSE06, r²SCAN, TASK and LAK a band edge isn't well defined.", "HSE06": 0.0, "r²SCAN": 0.0, "TASK": 0.0, "LAK": 0.0}], "agreement": {"margin": 0.15, "all methods": {"on_each_member's_sign": {"agree": 0, "disagree": 0, "too_close_to_tell": 3}, "on_each_pair's_order": {"agree": 0, "disagree": 0, "too_close_to_tell": 3}}, "r²SCAN against HSE06": {"on_each_member's_sign": {"agree": 0, "disagree": 0, "too_close_to_tell": 3}, "on_each_pair's_order": {"agree": 0, "disagree": 0, "too_close_to_tell": 3}, "mean_difference": 0.0, "mean_absolute_difference_as_percent_of_the_mean_size": null, "mean_absolute_difference_in_changes_between_members_as_percent_of_their_mean_size": null}, "TASK against HSE06": {"on_each_member's_sign": {"agree": 0, "disagree": 0, "too_close_to_tell": 3}, "on_each_pair's_order": {"agree": 0, "disagree": 0, "too_close_to_tell": 3}, "mean_difference": 0.0, "mean_absolute_difference_as_percent_of_the_mean_size": null, "mean_absolute_difference_in_changes_between_members_as_percent_of_their_mean_size": null}, "LAK against HSE06": {"on_each_member's_sign": {"agree": 0, "disagree": 0, "too_close_to_tell": 3}, "on_each_pair's_order": {"agree": 0, "disagree": 0, "too_close_to_tell": 3}, "mean_difference": 0.0, "mean_absolute_difference_as_percent_of_the_mean_size": null, "mean_absolute_difference_in_changes_between_members_as_percent_of_their_mean_size": null}}}, {"quantity": "the gap between the cell's own filled and empty bands, at the undoped lattice, in eV", "methods_and_checks": ["Plane-wave PAW calculations in VASP 6.6.1 (our patched build) of ordered supercells with the undoped lattice, on r²SCAN's structures (with rVV10 in a layered host), with no spin–orbit coupling. Our own script unfolds their bands onto the host's. It's over the k-points that were run, and counts the dopant's own bands. It's negative where they overlap, and isn't given where the carriers are clearly free or a band is partly filled."], "members": [{"member": "1.56% of the C sites (7.6×10²⁰ cm⁻³)", "note": "In HSE06, r²SCAN, TASK and LAK other states lie between the host's edges, so the cell's own gap is narrower.", "HSE06": 0.717, "r²SCAN": 0.291, "TASK": 0.425, "LAK": 0.539}, {"member": "3.12% of the C sites (1.5×10²¹ cm⁻³)", "note": "In HSE06, r²SCAN, TASK and LAK a band edge isn't well defined.", "HSE06": 0.518, "r²SCAN": 0.094, "TASK": 0.192, "LAK": 0.293}, {"member": "6.25% of the C sites (3.0×10²¹ cm⁻³)", "note": "In HSE06, r²SCAN, TASK and LAK a band edge isn't well defined.", "HSE06": 0.0, "r²SCAN": -0.043, "TASK": -0.026, "LAK": 0.0}], "agreement": {"margin": 0.01, "all methods": {"on_each_member's_sign": {"agree": 2, "disagree": 0, "too_close_to_tell": 1}, "on_each_pair's_order": {"agree": 3, "disagree": 0}}, "r²SCAN against HSE06": {"on_each_member's_sign": {"agree": 2, "disagree": 0, "too_close_to_tell": 1}, "on_each_pair's_order": {"agree": 3, "disagree": 0}, "mean_difference": -0.298, "mean_absolute_difference_as_percent_of_the_mean_size": 72.3, "mean_absolute_difference_in_changes_between_members_as_percent_of_their_mean_size": 53.4}, "TASK against HSE06": {"on_each_member's_sign": {"agree": 2, "disagree": 0, "too_close_to_tell": 1}, "on_each_pair's_order": {"agree": 3, "disagree": 0}, "mean_difference": -0.215, "mean_absolute_difference_as_percent_of_the_mean_size": 52.1, "mean_absolute_difference_in_changes_between_members_as_percent_of_their_mean_size": 41.8}, "LAK against HSE06": {"on_each_member's_sign": {"agree": 2, "disagree": 0, "too_close_to_tell": 1}, "on_each_pair's_order": {"agree": 3, "disagree": 0}, "mean_difference": -0.134, "mean_absolute_difference_as_percent_of_the_mean_size": 32.6, "mean_absolute_difference_in_changes_between_members_as_percent_of_their_mean_size": 31.4}}}, {"quantity": "the lattice's mean linear strain over the dopants' density, in Å³", "methods_and_checks": ["r²SCAN in VASP 6.6.1 (our patched build): the stress of an ordered supercell, relaxed at the undoped lattice, over the host's stiffness. Against measured lattices, for 17 dopants in Si, Ge, diamond, GaAs, GaSb and two oxides, the median error in the strain over the dopants' density was 0.25 Å³, or 9%, with every sign right, which passed our check. In those oxides, Nb's in SrTiO₃ was 1% too large, and Sn's in In₂O₃ 37% too small. It has no layered host."], "members": [{"member": "1.56% of the C sites (7.6×10²⁰ cm⁻³)", "note": "In HSE06, r²SCAN, TASK and LAK other states lie between the host's edges, so the cell's own gap is narrower.", "r²SCAN": 8.5}, {"member": "3.12% of the C sites (1.5×10²¹ cm⁻³)", "note": "In HSE06, r²SCAN, TASK and LAK a band edge isn't well defined.", "r²SCAN": 8.47}, {"member": "6.25% of the C sites (3.0×10²¹ cm⁻³)", "note": "In HSE06, r²SCAN, TASK and LAK a band edge isn't well defined.", "r²SCAN": 8.5}]}]}